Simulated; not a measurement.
{"formula": "Ba2ZnGe3", "space_group": "P6_3/mmc", "property": "optical response and colour of a metal", "method": {"name": "r²SCAN", "program": "dft", "known_error": "In our tests on 21 metals, its reflectance near 633 nm missed the measured one by 4 percentage points in the median, but by 19 to 28 in copper, TiN and AuAl₂, and in an earlier test by 38 in VN."}, "notes": ["The spectrum is that of independent particles, without local fields or spin–orbit coupling. The free electrons' damping isn't calculated, but taken as 0.1 eV. The transitions between bands are smeared by 0.1 eV, and their lifetimes, which would smooth peaks and dips, are left out.", "A reflectance is a flat surface's at normal incidence, and the colour is that of its mirror reflection in daylight. They and ε are means over polarisations. The film is free-standing and has that mean ε, and the sunlight is AM1.5G. The sphere is far smaller than the wavelength, and a value for a range is a mean over photon energy. The dip is the lowest clear local minimum from 390 to 750 nm, and its place is only rough."], "caution": "Some of these results are doubtful; see the notes after them.", "values": {"unscreened_plasma_energy_of_free_electrons_eV": null, "polarisation_of_plasmon_and_onset": "none, as they are those of the mean ε", "lowest_plasmon_eV": null, "interband_onset_eV": null, "reflectance_percent": {"450 nm": 44, "550 nm": 42, "633 nm": 47, "650 nm": 48}, "permittivity_at_633_nm": {"ε1": 5.5, "ε2": 17}, "dip_in_reflectance": {"wavelength_nm": 540, "reflectance_percent": 42}, "interband_ε2": {"0.5 eV": 13, "0.75 eV": 9.6, "1 eV": 7.8, "1.25 eV": 17, "1.5 eV": 20, "2 eV": 17, "3 eV": 17, "5 eV": 6.5}, "colour_CIELAB": {"L*": 72, "a*": 3, "b*": -1, "C*": 4}, "sunlight_absorbed_by_an_opaque_piece_percent": 54, "daylight_through_a_10_nm_film_percent": 31, "width_of_hyperbolic_range_eV": 0.0, "absorption_of_a_small_sphere_in_water_um2_per_um3": {"400 to 700 nm": 13, "700 to 1350 nm": 3.2}, "mean_interband_ε2_from_800_to_2500_nm": 13}, "structure": {"cell": {"a": 4.36, "c": 20.239}, "sites": [["Ba", "4e", 0, 0, 0.1286], ["Zn", "2c", "1/3", "2/3", 0.25], ["Ge", "2d", "1/3", "2/3", 0.75], ["Ge", "4f", "1/3", "2/3", 0.0222]], "relaxed_in": "r²SCAN", "starting_structure": "a calculated one, made by putting other elements into a structure from the Materials Project or the Crystallography Open Database and relaxing it with the learned potential PET-OMat"}, "ground_state": {"method": "r²SCAN", "program": "dft", "energy_above_hull_meV_per_atom": 18, "magnetic_order": "none"}, "notes_on_the_results": {"notes": ["In this method it is a semimetal, whose few free carriers depend on how the Fermi level is smeared. Their plasma energy comes out about 1.2 eV (1.4 across c and 0.7 along c), which is too rough to count as a value, and the plasmon gets none either.", "Up to 8 eV, the mean ε₂ of the transitions between bands has local peaks of 20 at 1.5 eV and 17 at 2.6 eV. It is already over 1 at 0.3 eV, the lowest energy that is looked at, so no onset is given.", "At 633 nm, depending on the polarisation, it reflects 45% across c and 51% along c, a contrast of 6 points.", "The absorption of a small sphere of it in water has no strong, clear peak between 0.5 and 5 eV, but rises to 76 μm² per μm³ by 5 eV. The sphere's plasmon needs ε₁ near −3.5 and a small ε₂.", "From 3.02 eV to 5.35 eV, ε₁ is negative for one polarisation and positive for another, and that is the widest of several such stretches. But to count as hyperbolic it has to be larger in size than ε₂ in both, and no such range is 0.05 eV wide. Within that stretch it comes nearest at 4.24 eV, where ε is −6.1 + 10i across c and 3.6 + 7.7i along c."]}, "run_times": {"this_property": ["r²SCAN single point with independent-particle optics (12 atoms, 300 k-points, 186 bands, k·p interpolation between the k-points): 2.5 min on 4 vCPUs (AMD EPYC)."]}}